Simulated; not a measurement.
{"formula": "InSiTe3", "space_group": "C2/m", "property": "point defect", "of": {"defect": "interstitial H"}, "method": {"name": "DD-RSH-CAM supercell at one k-point, with the atoms held where r²SCAN+rVV10 left them after a search in PBEsol, and corrected for its size", "program": "VASP 6.6.1, with our DFT code for the band gap and the permittivities, and pydefect 0.10.1 for the correction", "known_error": "Hydrogen's levels were 0.13 eV from measured ones on average in eight semiconductors."}, "notes": ["Charges from +1 to −1 were calculated, in a supercell of 50 atoms whose images lie 11.9 Å apart. There, at one mean-value k-point, away from Γ, VASP relaxed 14 defect structures with PBEsol, and then, with r²SCAN+rVV10, the best at each charge that the defect held. A relaxation stops, often at its first step in the second functional, once it is predicted to gain under 4 meV more in the first or 8 meV in the second, and that gain is counted. One that runs out of steps may have up to 50 meV left. The size correction (after Kumagai and Oba) uses a static permittivity of 8 to 20 by axis.", "Only its likeliest places were calculated, so a lower one may have been missed. Only the nearest neighbours are listed, so longer bonds may be left out.", "The remaining notes are on the crystal's structure and ground state.", "Without spin–orbit coupling, a narrow gap in r²SCAN+rVV10 of a compound of Sb, Te, Hg or Tl can be too wide as well as too narrow.", "With spin–orbit coupling a gap in r²SCAN+rVV10 is usually too narrow, so it needn't be nearer the real one than the gap without."], "structure": {"cell": {"a": 7.067, "b": 12.245, "c": 7.675, "beta": 107.58}, "sites": [["In", "4g", 0, 0.1669, 0], ["Si", "4i", 0.4477, 0, 0.8418], ["Te", "4i", 0.2461, 0, 0.2591], ["Te", "8j", 0.2449, 0.1696, 0.7413]], "relaxed_in": "r²SCAN+rVV10", "starting_structure": "a calculated one from the Alexandria database"}, "values": {"host_band_gap_eV": 1.21, "stable_charges": [1, -1], "transition_levels": [{"charges": "+1/-1", "above_valence_band_eV": 1.03, "below_conduction_band_eV": 0.18}]}, "ground_state": {"method": "r²SCAN+rVV10", "program": "our DFT code", "energy_above_hull_meV_per_atom": 0, "magnetic_order": "none"}, "notes_on_the_results": {"notes": ["VASP then ran DD-RSH-CAM on three of the defect's structures and on the perfect cell, with the atoms held. Those are the states that were stable in r²SCAN or might become so, and the hybrid hasn't tested any other charge. The valence-band top is the perfect cell's highest level, moved by r²SCAN's step from its k-point to the true top, and the gap of 1.2 eV is DD-RSH-CAM's by our DFT code. These values leave out spin–orbit coupling, which narrows the ground state's gap by 0.14 eV. DD-RSH-CAM's share of exact exchange falls from 100% at short range to 10% at long range, which is the inverse of the crystal's electronic permittivity, and is half way between at 0.4 Å.", "As the Fermi level rises through the gap, the defect's charge goes from +1 to −1. (+1/−1) lies 1.03 eV above the valence-band top and 0.18 eV below the conduction-band bottom. It takes more than one electron at once (negative U), and there the charge 0 lies 0.15 eV higher by a hydrogen-like estimate.", "Counting from the valence-band top, the study from r²SCAN+rVV10's energies, in HSE06's gap of 1.1 eV, has (+1/−1) at 0.98 eV. That puts (+1/−1) 0.11 eV below HSE06's conduction-band bottom.", "At a charge of +1, it has 1 Te at 1.71 Å. At a charge of −1, it has 1 Si at 1.48 Å."]}, "run_times": {"this_property": ["Our DFT code, r²SCAN DFPT permittivity and Born charges with their ground state (10 atoms, 80 k-points, 7×7×7 k-mesh for the density and further k-points of its own for the field's response): 2.8 min on 16 vCPUs (AMD EPYC).", "Our DFT code, RPA@r²SCAN dielectric matrix at one q-point with its ground state (10 atoms, 3 k-points, 1,321 empty bands, 150 eV screening cutoff): 30 s on 16 vCPUs (AMD EPYC).", "Our DFT code, DD-RSH-CAM single point (10 atoms, 48 k-points): 76 s on 16 vCPUs (AMD EPYC).", "Our DFT code, DD-RSH-CAM's screened stand-in single point with band energies (10 atoms, 48 k-points, bands at 5 k-points): 3.7 min on 16 vCPUs (AMD EPYC).", "Our DFT code, r²SCAN single point, 2 runs (10 atoms): 6 s (30 k-points) and 16 s (135 k-points) on 4 vCPUs (AMD EPYC).", "Our DFT code, r²SCAN single point with band energies (10 atoms, 80 k-points, bands at 131 k-points): 10 s on 16 vCPUs (AMD EPYC).", "Our DFT code, r²SCAN single point with band energies, 2 runs (10 atoms, 80 k-points): 12 s (bands at 35 k-points) and 12 s (bands at 30 k-points) on 4 vCPUs (AMD EPYC).", "Our DFT code, HSE06 single point with band energies (10 atoms, 48 k-points, bands at 5 k-points): 2.3 min on 16 vCPUs (AMD EPYC).", "Our DFT code, r²SCAN single point with band energies (10 atoms, 4×4×4 k-mesh, bands at 4 k-points): 12 s on 4 vCPUs (AMD EPYC).", "Our DFT code, r²SCAN DFPT Γ-point phonons, permittivity and Born charges with their ground state (10 atoms, 80 k-points, 7×7×7 k-mesh for the density and further k-points of its own for the field's response): 2.3 min on 16 vCPUs (AMD EPYC).", "pydefect, finite-size charge corrections, 16 runs: 2 to 4 s each on 4 vCPUs (AMD EPYC), summing to 37 s.", "Its runs, timed or not, include those on the perfect crystal, and the semilocal search for the defect's structures."]}}